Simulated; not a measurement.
{"formula": "NaCuTiS3", "space_group": "Pnma", "property": "point defect", "of": {"defect": "interstitial S"}, "method": {"name": "r²SCAN supercell at one k-point, searched from several starting structures in PBEsol, corrected for its size, and set against HSE06's band edges", "program": "VASP 6.6.1, with our DFT code for the band edges and the permittivity, and pydefect 0.10.1 for the correction"}, "notes": ["Charges from 0 to −2 were calculated, in a supercell of 72 atoms whose images lie 9.6 Å apart. There, at one mean-value k-point, away from Γ, VASP relaxed eight defect structures with PBEsol, and then, with r²SCAN, the best at each charge that the defect held. A relaxation stops, often at its first step in the second functional, once it is predicted to gain under 4 meV more in the first or 8 meV in the second, and that gain is counted. One that runs out of steps may have up to 50 meV left. The size correction (after Kumagai and Oba) uses a static permittivity of 10 to 74 by axis, from our DFT code's perturbation theory with r²SCAN. That functional gives this crystal a direct gap of only 0.29 eV, so the permittivity is a rough one, from a coarse k-mesh that avoids the points of high symmetry.", "Only its likeliest places were calculated, so a lower one may have been missed. Only the nearest neighbours are listed, so longer bonds may be left out.", "The remaining notes are on the crystal's structure and ground state.", "r²SCAN puts Cu's and Ag's filled d levels too high, so such a compound's gap is typically 0.6 to 1.1 eV too narrow, and can close."], "values": {"host_band_gap_eV": 0.96, "stable_charges": [0], "further_charges_may_be_stable": true, "transition_levels": [], "formation_energy_with_fermi_level_at_valence_band_top_eV": {"0": 1.44}, "formation_energy_with_fermi_level_in_mid_gap_eV": 1.44, "growth_for_these_energies": {"favours_the_defect": "most", "chemical_potentials_from_elements_at_0_K_eV": {"S": 0.0}, "in_equilibrium_with": ["elemental S"]}, "opposite_growth": {"chemical_potentials_from_elements_at_0_K_eV": {"S": -1.06}, "in_equilibrium_with": ["elemental Cu", "solid Na₂Ti₃S₆ from Alexandria", "solid Na₂Cu₂TiS₄ from our own calculations"], "adds_to_formation_energy_eV": 1.06}}, "structure": {"cell": {"a": 12.886, "b": 3.572, "c": 9.587}, "sites": [["Na", "4c", 0.234, 0.25, 0.0421], ["Cu", "4c", 0.4885, 0.25, 0.5947], ["Ti", "4c", 0.0116, 0.25, 0.3258], ["S", "4c", 0.0948, 0.25, 0.5653], ["S", "4c", 0.3665, 0.25, 0.761], ["S", "4c", 0.401, 0.25, 0.3728]], "relaxed_in": "r²SCAN", "starting_structure": "a calculated one from the Materials Project"}, "ground_state": {"method": "r²SCAN", "program": "our DFT code", "energy_above_hull_meV_per_atom": 0, "magnetic_order": "none"}, "notes_on_the_results": {"notes": ["Aligned by the mean electrostatic potential, HSE06's valence-band top lies 0.42 eV below r²SCAN's, and its conduction-band bottom 0.24 eV above r²SCAN's, whose gap is 0.29 eV with the supercell's settings. Unless it is said below, a deep level stays put while those edges move, so its depth changes by that edge's shift.", "The defect is neutral at every Fermi level, with no level in the gap.", "At a charge of 0, it has 1 S at 1.98 Å.", "No run was made at a positive charge, since the search stops where PBEsol shows no level of the defect's own for more holes, so such a state isn't ruled out."], "on_the_method": {"known_error": "This sort of defect wasn't checked systematically, but donors' levels deeper than 0.1 eV were 0.4 eV from measured ones on average, and anion vacancies' 0.6 eV; formation energies were 0.5 eV off for Schottky and Frenkel pairs, nearly all in halides, and a like calculation of neutral oxygen vacancies was 0.8 eV off."}}, "run_times": {"this_property": ["Our DFT code, r²SCAN single point (24 atoms, 20 k-points): 12 s on 4 vCPUs (AMD EPYC).", "Our DFT code, HSE06 single point with band energies, 2 runs (24 atoms, 48 k-points): 2.6 min (bands at 1 k-point) and 3.3 min (bands at 5 k-points) on 32 vCPUs (AMD EPYC).", "Our DFT code, HSE06 single point (24 atoms, 48 k-points): 2.5 min on 32 vCPUs (AMD EPYC).", "Our DFT code, r²SCAN single point with band energies (24 atoms, 48 k-points, bands at 4 k-points): 13 s on 4 vCPUs (AMD EPYC).", "Our DFT code, r²SCAN DFPT permittivity and Born charges with their ground state (24 atoms, 24 k-points): 6.5 min on 16 vCPUs (AMD EPYC).", "Our DFT code, r²SCAN DFPT Γ-point phonons with their ground state (24 atoms, 24 k-points): 51 min on 16 vCPUs (AMD EPYC).", "pydefect, finite-size charge corrections, 3 runs: 3 to 4 s each on 4 vCPUs (AMD EPYC), summing to 11 s.", "Its runs, timed or not, include those on the perfect crystal, and any on an element, but not those behind its hull of competing phases."]}}